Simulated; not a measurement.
{"material": "amorphous Si₃₈As₂₉Se₃₃", "family": "infrared chalcogenide glasses", "design": {"base": "As", "second": "Se", "second_percent": 33, "third": "Si", "third_percent": 38, "fourth": null, "fourth_percent": 0}, "nominal_atomic_percent": {"As": 29.0, "Se": 33.0, "Si": 38.0}, "method": "One cell of this glass, which learned potentials quenched from the melt and DFT then relaxed. One cell's values scatter about the glass's. The melts were cooled under a load, which was chosen to bring six trial glasses near their measured densities. So fast a quench leaves more disorder than a real glass has, and the composition may really crystallise or unmix. VASP then calculated the cells in r²SCAN+rVV10 at one k-point, without spin. A learned potential proposes how the ions follow a strain or a field, and directions in which it slides are pinned. That can leave one cell's modulus a fifth too high. The moduli are Voigt's averages, an upper bound. Neighbours are counted within 0.4 Å of the sum of their covalent radii but not across four-membered rings, and their means are over the atoms. The mean bond length averages each kind of bond's median. The formation energy is from the elements' crystals and molecules, with no correction. The electrons' responses are plain r²SCAN's. The spectrum is of independent electrons on a finer mesh, with the empty bands raised by HSE06's shift. Tauc's line is fitted where α is 100,000 to 400,000 per cm. The index is at 1550 nm, from that spectrum alone. The index leaves out the defects' absorption, below the Tauc gap or under 0.25 eV in r²SCAN. A nearly gapless cell's index can be a fifth from the others'.", "check_against_measurements": {"summary": "Against measurements on chalcogenide films and glasses, this method's mean error, and its root-mean-square error in a change, were: density 3% low and 4% (32 cases, and 1 with no value); Young's modulus 14% low and 20% (32 cases); index 7% high and 11% (18 cases); dielectric constant κ 4% high and 24% (8 cases, and 2 with no value); Tauc gap 22% low and 29% (27 cases). Over amorphous materials of all sorts, they were 1% high and 2% for 50 bond lengths, and 1% high and 13% for 53 coordination numbers. Between like materials the Tauc gap did no better than predicting no change. There were too few cases to judge dielectric constant κ. No formation energy or thermal conductivity was compared.", "properties": {"density": {"bar": "met", "least_change_taken_as_resolved": "10%"}, "Young's modulus": {"bar": "missed, with an error in a change of 20%, against a bar of 13% and 44% for predicting no change", "least_change_taken_as_resolved": "22%"}, "refractive index": {"bar": "missed, with an error in a change of 11%, against a bar of 3.5% and 22% for predicting no change", "least_change_taken_as_resolved": "13%"}, "mean bond length": {"bar": "missed, with an error in a change of 2.7% among films, against a bar of 2% and 22% for predicting no change", "least_change_taken_as_resolved": "4%"}, "mean coordination number": {"bar": "missed, with an error in a change of 13% (15% among films), against a bar of 10% and 69% for predicting no change", "least_change_taken_as_resolved": "17%"}}, "failed": {"Tauc gap, between like materials": "an error in a change of 29%, against a bar of 9% and 24% for predicting no change"}}, "atoms_in_the_cell": {"As": 30, "Se": 34, "Si": 39}, "density_g_per_cm3": 3.591, "youngs_modulus_gpa": 27.504, "mean_coordination": 3.049, "mean_bond_length_angstrom": 2.359, "formation_energy_ev_per_atom": -0.159, "static_dielectric_constant": 8.972, "refractive_index": 2.723, "tauc_gap_ev": 1.754, "bulk_modulus_gpa": 18.04, "shear_modulus_gpa": 11.038, "electronic_dielectric_constant": 6.913, "hse06_gap_between_levels_at_gamma_ev": 1.12, "failures": [], "structure_from_the_learned_potential": {"cubic_cell_side_angstrom": 13.98, "positions_angstrom": {"As": [[3.413, 2.292, 11.165], [10.692, 2.178, 13.154], [6.957, 0.643, 8.828], [2.204, 3.762, 12.694], [2.55, 0.135, 0.373], [13.762, 3.122, 4.704], [3.234, 2.524, 3.362], [13.794, 1.288, 11.521], [13.171, 12.647, 7.849], [13.034, 1.177, 7.971], [4.282, 3.785, 0.076], [1.615, 1.122, 9.767], [3.422, 9.872, 11.472], [3.692, 6.951, 0.411], [7.062, 10.683, 10.599], [0.789, 13.507, 3.446], [3.772, 7.527, 10.659], [8.043, 8.732, 3.059], [11.08, 1.916, 6.596], [5.853, 9.568, 2.244], [0.668, 5.79, 8.75], [12.352, 13.385, 3.9], [13.784, 12.894, 12.05], [6.143, 12.157, 13.897], [12.672, 8.788, 12.346], [7.23, 1.595, 12.644], [2.268, 12.878, 10.638], [0.686, 7.351, 12.39], [1.803, 13.661, 5.721], [9.577, 0.058, 6.672]], "Se": [[8.284, 5.597, 5.611], [9.872, 8.622, 6.998], [10.188, 6.152, 13.685], [0.883, 9.627, 9.25], [13.211, 4.687, 1.012], [11.657, 5.315, 6.879], [0.976, 7.331, 2.14], [5.679, 5.864, 3.462], [4.166, 12.514, 8.919], [9.847, 7.37, 10.176], [9.535, 11.19, 8.816], [13.65, 8.713, 6.113], [6.672, 10.9, 6.057], [6.837, 7.933, 8.423], [5.79, 0.765, 5.473], [8.231, 12.6, 3.189], [4.476, 5.336, 7.849], [9.713, 2.693, 9.662], [2.532, 2.942, 7.121], [1.824, 5.869, 4.938], [12.384, 4.896, 11.295], [1.694, 10.626, 0.492], [4.246, 12.619, 3.21], [12.658, 10.191, 2.555], [2.076, 9.993, 4.177], [6.625, 4.415, 10.657], [3.863, 8.851, 6.772], [11.074, 7.205, 3.689], [10.342, 2.523, 3.01], [5.96, 6.763, 13.51], [11.691, 13.313, 1.577], [9.798, 12.806, 12.512], [6.351, 1.309, 1.792], [8.72, 9.443, 13.703]], "Si": [[12.766, 9.849, 10.163], [6.214, 13.702, 3.475], [5.781, 13.729, 12.228], [6.057, 12.826, 10.111], [12.07, 9.103, 4.478], [5.517, 3.103, 12.143], [2.42, 8.778, 13.309], [0.955, 1.902, 3.087], [10.904, 12.132, 7.159], [4.527, 7.616, 2.553], [5.514, 10.347, 12.427], [10.447, 10.441, 5.529], [6.136, 8.702, 6.384], [0.732, 1.741, 6.342], [1.464, 7.587, 10.141], [12.582, 12.219, 10.168], [11.9, 1.696, 4.439], [11.45, 8.347, 8.881], [8.293, 10.661, 4.471], [2.338, 5.253, 7.085], [2.551, 7.764, 3.82], [11.584, 4.305, 13.391], [0.848, 9.579, 2.31], [4.106, 1.727, 1.304], [6.483, 8.908, 13.976], [7.006, 7.288, 4.65], [10.329, 12.806, 10.269], [10.261, 6.633, 5.718], [11.325, 6.843, 11.844], [3.52, 0.189, 12.236], [3.702, 0.482, 4.525], [9.309, 0.52, 8.996], [4.615, 7.52, 8.478], [11.507, 1.597, 1.235], [12.954, 7.048, 7.624], [8.031, 11.364, 12.647], [7.6, 2.301, 10.404], [1.083, 1.816, 13.473], [13.68, 2.457, 1.221]]}}, "structure_relaxed_by_dft": {"cubic_cell_side_angstrom": 14.073, "positions_angstrom": {"As": [[3.391, 2.266, 11.206], [10.756, 2.221, 13.272], [7.025, 0.539, 8.924], [2.218, 3.777, 12.761], [2.557, 0.174, 0.381], [13.843, 3.148, 4.729], [3.224, 2.559, 3.379], [13.923, 1.367, 11.532], [13.257, 12.739, 7.89], [13.092, 1.163, 8.034], [4.304, 3.794, 0.022], [1.737, 0.902, 9.836], [3.491, 9.909, 11.542], [3.714, 6.997, 0.438], [7.102, 10.696, 10.67], [0.747, 13.627, 3.487], [3.817, 7.547, 10.717], [8.113, 8.86, 3.085], [11.176, 1.93, 6.66], [5.892, 9.623, 2.266], [0.66, 5.939, 8.782], [12.399, 13.505, 3.952], [13.867, 13.052, 12.139], [6.15, 12.201, 13.963], [12.795, 8.841, 12.378], [7.215, 1.511, 12.695], [2.186, 12.767, 10.895], [0.711, 7.401, 12.439], [1.778, 13.782, 5.746], [9.672, 0.063, 6.729]], "Se": [[8.381, 5.695, 5.628], [9.948, 8.711, 7.049], [10.319, 6.205, 13.723], [0.942, 9.762, 9.344], [13.309, 4.713, 0.993], [11.786, 5.422, 6.91], [1.025, 7.368, 2.127], [5.78, 5.941, 3.49], [4.19, 12.515, 8.968], [9.958, 7.468, 10.227], [9.64, 11.272, 8.908], [13.777, 8.846, 6.153], [6.738, 10.984, 6.133], [6.873, 7.937, 8.448], [5.747, 0.734, 5.522], [8.258, 12.74, 3.256], [4.453, 5.38, 7.907], [9.714, 2.691, 9.717], [2.42, 2.992, 7.33], [1.826, 5.888, 4.97], [12.518, 4.94, 11.348], [1.67, 10.669, 0.46], [4.217, 12.717, 3.225], [12.804, 10.295, 2.608], [2.155, 10.028, 4.168], [6.617, 4.35, 10.729], [3.915, 8.914, 6.812], [11.172, 7.328, 3.732], [10.413, 2.542, 3.049], [6.006, 6.768, 13.646], [11.818, 13.441, 1.601], [9.874, 12.814, 12.593], [6.334, 1.288, 1.79], [8.781, 9.506, 13.818]], "Si": [[12.888, 9.965, 10.214], [6.191, 13.801, 3.509], [5.765, 13.749, 12.274], [6.052, 12.821, 10.16], [12.181, 9.218, 4.534], [5.523, 3.027, 12.211], [2.462, 8.83, 13.393], [0.941, 1.938, 3.092], [10.986, 12.222, 7.222], [4.567, 7.666, 2.593], [5.593, 10.358, 12.522], [10.529, 10.542, 5.585], [6.194, 8.778, 6.42], [0.7, 1.769, 6.397], [1.497, 7.683, 10.192], [12.666, 12.352, 10.23], [11.972, 1.73, 4.474], [11.542, 8.486, 8.936], [8.352, 10.784, 4.52], [2.31, 5.303, 7.146], [2.575, 7.782, 3.847], [11.682, 4.318, 13.441], [0.883, 9.62, 2.322], [4.093, 1.756, 1.323], [6.557, 8.921, 0.015], [7.098, 7.389, 4.663], [10.401, 12.913, 10.356], [10.36, 6.738, 5.758], [11.45, 6.891, 11.877], [3.494, 0.137, 12.322], [3.672, 0.507, 4.539], [9.371, 0.511, 9.063], [4.639, 7.565, 8.518], [11.602, 1.643, 1.248], [13.047, 7.192, 7.651], [8.066, 11.411, 12.703], [7.606, 2.242, 10.477], [1.074, 1.833, 13.537], [13.769, 2.488, 1.204]]}}, "run_times": ["melt and quench on a learned NEP in LAMMPS, and an anneal on PET-MAD-S 1.6, 6 runs (97 to 103 atoms): 1,084 to 1,429 s each on 4 vCPUs (AMD EPYC).", "r²SCAN+rVV10 relaxation in VASP, 6 runs (97 to 103 atoms): 303 to 895 s each on 16 vCPUs (AMD EPYC, Intel Xeon).", "r²SCAN response to a field in VASP, 4 runs (97 to 103 atoms): 875 to 1,511 s each on 16 vCPUs (AMD EPYC, Intel Xeon).", "r²SCAN+rVV10 force constants in VASP, 4 runs (97 to 103 atoms): 335 to 546 s each on 16 vCPUs (AMD EPYC, Intel Xeon).", "r²SCAN+rVV10 elastic constants in VASP, 6 runs (97 to 103 atoms): 577 to 942 s each on 16 vCPUs (AMD EPYC, Intel Xeon).", "HSE06 levels in VASP, 4 runs (97 to 103 atoms): 111 to 134 s each on 16 vCPUs (AMD EPYC, Intel Xeon).", "r²SCAN optical spectrum in VASP, 4 runs (97 to 103 atoms): 290 to 463 s each on 16 vCPUs (AMD EPYC, Intel Xeon)."]}